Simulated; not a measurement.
{"formula": "PrScO3", "space_group": "Pnma", "property": "an insulator's optical gap, which is its quasiparticle gap less the exciton's binding", "method": {"name": "G₀W₀ with the Bethe–Salpeter equation, starting from the crystal as relaxed in r²SCAN", "program": "dft", "as_run": ["Optical gap by G₀W₀ and the Bethe–Salpeter equation, in the DFT code, from r²SCAN's states on its structure from r²SCAN. Spin–orbit coupling, phonons and the ions' screening are left out."], "by_quantity": ["optical gap: G₀W₀ and the Bethe–Salpeter equation, for the lowest exciton, which may be dark or indirect"], "in_general": "The lowest singlet exciton's binding energy is taken off G₀W₀'s gap from r²SCAN, which copper can make 1 eV too low. Spin–orbit coupling, phonons and the ions' screening are left out. The result missed 45 measured optical gaps above 3 eV by 0.4 eV on average, against HSE06's 0.8. It was 0.3 eV too high in d⁰ and f⁰ oxides under 5 eV, probably partly because our basis is incomplete, and averaged 0.3 too low above 5 eV. The DFT code calculates the quasiparticle levels and solves the equation. Our own scripts extrapolate both in k-points and basis, subtract the binding from the gap, and use the Wannier–Mott formula for an exciton that is too wide.", "caveats": ["No parameter was fitted to measurement, but r²SCAN is G₀W₀'s usual start here because it came nearest to measured gaps in tests, which may have included this crystal.", "Our PAW files hold the 4f electrons of Pr in the core, as those of a trivalent ion, so its 4f moments and levels are left out unless a method treats that shell by name."]}, "notes": ["Optical gap by G₀W₀ and the Bethe–Salpeter equation, in the DFT code, from r²SCAN's states on its structure from r²SCAN. Spin–orbit coupling, phonons and the ions' screening are left out.", "The 4f electrons of Pr are held in the core, so this is the gap between the other bands, and any 4f level inside it is missed. There is no harder PAW file with that core, so every run has the usual one for Pr."], "caution": "Some of these results are doubtful; see the notes after them.", "structure": {"cell": {"a": 5.812, "b": 8.054, "c": 5.618}, "sites": [["Pr", "4c", 0.0536, 0.25, 0.4855], ["Sc", "4a", 0, 0, 0], ["O", "4c", 0.4638, 0.25, 0.603], ["O", "8d", 0.2023, 0.5548, 0.7017]], "relaxed_in": "r²SCAN", "starting_structure": "a measured one from the Crystallography Open Database"}, "values": {"optical_gap_by_G₀W₀_and_the_Bethe–Salpeter_equation_in_eV": 6.23, "energy_of_the_lowest_direct_exciton_by_G₀W₀_and_the_Bethe–Salpeter_equation_in_eV": 6.23, "excess_of_the_least_direct_gap_over_the_band_gap_by_G₀W₀_before_the_exciton_in_eV": 0, "binding_energy_of_the_exciton_that_the_optical_gap_counts_in_eV": 0.6, "band_gap_by_G₀W₀_before_the_exciton_in_eV": 6.83, "is_found_to_have_a_dark_or_weak_lowest_exciton_with_no_bright_line_within_0.4_eV_(counted_as_no_if_its_brightness_isn't_calculated)": false}, "notes_on_the_results": {"notes": ["Band gap by G₀W₀: 6.83 eV, direct, at Γ. Other k-points, in another valley or along a flat band, lie so near an edge in energy that whether the gap is direct is too close to tell. Taken at face value, the valence band is 0.02 eV lower at a point near k = (0.13, 0, 0.2) than at Γ, and the conduction band is 0.02 eV higher at a point near k = (0.13, 0, 0.2) than at Γ. Here k is in the reciprocal axes of the conventional cell.", "On r²SCAN's bands, all moved by one shift, the equation binds the lowest singlet exciton by 0.62 eV below the least direct gap, with an electronic permittivity of 4.23 in the random-phase approximation, after numerical corrections to the 0.61 and 0.59 eV that meshes of 32 and 90 k-points give. On G₀W₀'s own levels, by a run on a coarse mesh, that becomes 0.60 eV.", "The lowest singlet is bright.", "Optical gap: 6.23 eV, with a numerical error of about 0.08 eV."], "on_the_method": {"uncertainty_of_the_calculation": {"optical gap": "0.08 eV"}}}, "run_times": {"this_calculation": ["G₀W₀@r²SCAN quasiparticle energies with their ground state, 4 runs (20 atoms): from 19 s (2 k-points, 677 bands, 100 eV screening cutoff) to 68 s (2 k-points, 1,346 bands, 165 eV screening cutoff) on 4 vCPUs (Intel Xeon), summing to 3.0 min.", "G₀W₀@r²SCAN quasiparticle energies with their ground state, 2 runs (20 atoms): 21 s (3×3×3 k-mesh, 677 bands, 100 eV screening cutoff) and 30 s (2 k-points, 2,583 bands, 260 eV screening cutoff) on 16 vCPUs (AMD EPYC).", "r²SCAN single point with band energies (20 atoms, 36 k-points, bands at 8 k-points): 13 s on 4 vCPUs (Intel Xeon).", "r²SCAN single point with band energies, 2 runs (20 atoms, 150 k-points): 6 s (bands at 16 k-points) and 7 s (bands at 53 k-points) on 16 vCPUs (AMD EPYC).", "r²SCAN DFPT permittivity and Born charges with their ground state (20 atoms, 54 k-points, 96-point k-mesh for the field's response in a reduced basis): 84 s on 16 vCPUs (AMD EPYC).", "BSE@r²SCAN singlet and triplet excitons with their ground state and RPA screening, 4 runs (20 atoms, 20 valence and 12 conduction bands, 211 empty bands in the screening, 50 eV screening cutoff): from 24 s (24 k-points) to 2.8 min (90 k-points) on 16 vCPUs (AMD EPYC), summing to 4.4 min.", "BSE@r²SCAN singlet and triplet excitons with their ground state and RPA screening (20 atoms, 24 k-points, 36 valence and 47 conduction bands, 689 empty bands in the screening, 110 eV screening cutoff): 1.9 min on 32 vCPUs (AMD EPYC).", "BSE@G₀W₀@r²SCAN singlet exciton with its quasiparticle energies and ground state (20 atoms, 32 k-points, 20 valence and 12 conduction bands, 597 empty bands in the screening, 100 eV screening cutoff): 9.1 min on 16 vCPUs (AMD EPYC).", "Together these used 5.5 vCPU-hours."]}}